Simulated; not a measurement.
{"material": "AlN with O on 6.25% of the anion sites and compensating vacancies on 2.08% of the cation sites, as a (0001) film at -1% biaxial strain", "series": ["AlN with 3 O on anion sites and 1 cation vacancy, in a cell of 48 formula units, as a film: the strain changes"], "method": "Plane-wave PAW DFT in our DFT code, with static nuclei, in a neutral periodic cell of 48 formula units, Al47N45O3. Structures were searched with the learned potential PET-MAD, which also proposed the steps, and relaxed on r²SCAN+rVV10's forces at the k-point (¼, ¼, ¼). Values in r²SCAN, PBEsol and LDA are each relaxed again in that functional, on its own lattice, and HSE06's are single points on the r²SCAN+rVV10 structures. Energies, gaps and charges are taken on four k-points that include Γ, after a search for lower electronic states, which also tries spin in the main method, and in the others if the gap is narrow. A gap is between the last filled and the first empty level there, a defect's included. The smooth cutoff is centred at 570 eV, or 510 eV in HSE06. The film is a bulk cell with no surfaces, whose plane is held at this strain from the same composition's stress-free wurtzite phase (positive is tensile). Its height is free. Coordinations are Hoppe's effective ones, with their weighted bond lengths. PET-MAD tried each compensating vacancy or guest anion on each site in turn, separately in each stress-free phase. The layered structure is the wurtzite's own cell, relaxed with each column's mean buckling held at zero, so it needn't be a minimum. Two cells' levels are lined up by the mean electrostatic potential at their N atoms. There is no vibrational, surface or interface energy.", "known_errors": ["The checks against measurements give mean differences, for r²SCAN+rVV10 unless another method is named. Our marks were set beforehand. A value's is in brackets, and changes between compositions or stresses have to be within 50% of their size, with 80% going the right way.", "The lattice constant a, against AlScN and GaScN films: 0.8% off on 13 values (mark 1%); the changes are 31% off; 9 of 9 go the right way. This met our marks.", "The ratio c/a, against AlScN, AlBN, GaScN and ZnMgO films: 0.9% off on 20 values (mark 1.5%); the changes are 33% off; 12 of 12 go the right way. This met our marks.", "The HSE06 gap, against AlScN, AlBN, AlYN and ZnMgO films: 12% off on 13 values (mark 10%); the changes are 39% off; 7 of 8 go the right way. This missed our marks.", "The dopant's share past which rock salt is lower than wurtzite, against where it first appears in films: 33% off on 4 values (mark 25%). This missed our marks. It's 49% against 35 to 40% in AlScN, 37% against 58% in ZnMgO, and 19% against 30% in AlCrN.", "Other dopants weren't checked, nor the effects of vacancies or strain.", "VASP's r²SCAN+rVV10 differs by 1% on 7 energies (of 339 meV per formula unit on average).", "In undoped crystals, on 33 energies (of 350 meV per formula unit on average), the differences from the RPA are 3% for r²SCAN+rVV10, 5% for r²SCAN, 9% for PBEsol, 6% for LDA and 4% for HSE06.", "A doped cell's stress-free phases are searched twice, the second time harder. So a lower form may remain.", "Another quasi-random arrangement of the dopants changed 36 energies between phases by 5% on average, and 27 meV per formula unit at most."], "energy_over_the_wurtzite_phase_meV_per_formula_unit": {"layered hexagonal (held flat)": {"r²SCAN+rVV10": 482.8, "r²SCAN": 486.5, "PBEsol": 441.6, "LDA": 452.1, "HSE06": 479.5, "methods_agree_on_the_sign": "yes"}}, "lowest_of_these": {"r²SCAN+rVV10": "wurtzite", "r²SCAN": "wurtzite", "PBEsol": "wurtzite", "LDA": "wurtzite", "HSE06": "wurtzite"}, "changes": {"from": "AlN with O on 6.25% of the anion sites and compensating vacancies on 2.08% of the cation sites, as a (0001) film at 0% biaxial strain", "the layered hexagonal (held flat) phase's energy over the wurtzite phase's, in meV per formula unit": {"r²SCAN+rVV10": 78.6, "r²SCAN": 77.1, "PBEsol": 76.1, "LDA": 79.7, "HSE06": 77.5, "methods_agree_on_the_sign": "yes"}, "the wurtzite phase's gap, in eV": {"r²SCAN+rVV10": 0.12, "r²SCAN": 0.12, "PBEsol": 0.11, "LDA": 0.12, "HSE06": 0.12, "methods_agree_on_the_sign": "yes"}, "the wurtzite phase's last filled and first empty levels, in eV": {"HSE06": [-0.05, 0.08]}}, "phases": {"wurtzite": {"search": "PET-MAD relaxed 17 starts, of which 17 kept this phase, and r²SCAN+rVV10 refined 1.", "r²SCAN+rVV10": {"a_A": 3.073, "c_A": 4.99, "c_over_a": 1.624, "mean_u": 0.3796, "least_and_most_buckling_of_a_column_A": [0.47, 0.63], "volume_per_cation_site_A3": 20.4, "by_element": {"Al": {"coordination": 4.0, "bond_A": 1.873, "bader_charge_e": 2.5}, "N": {"coordination": 4.0, "bond_A": 1.876, "bader_charge_e": -2.5}, "O": {"coordination": 3.0, "bond_A": 1.812, "bader_charge_e": -1.75}}, "mean_stress_in_the_plane_GPa": -4.9}, "r²SCAN": {"a_A": 3.077, "c_A": 4.996}, "PBEsol": {"a_A": 3.083, "c_A": 5.002}, "LDA": {"a_A": 3.058, "c_A": 4.963}, "gap_eV": {"r²SCAN+rVV10": 4.01, "r²SCAN": 4.01, "PBEsol": 3.3, "LDA": 3.58, "HSE06": 4.76}, "lowest_sites_found": [{"what": "cation vacancy", "bonded_sites": ["N", "O", "O", "O"]}, {"what": "O", "bonded_sites": ["Al", "Al", "Al", "vacancy"], "nearest_vacancy_A": 1.9}, {"what": "O", "bonded_sites": ["Al", "Al", "Al", "vacancy"], "nearest_vacancy_A": 1.9}, {"what": "O", "bonded_sites": ["Al", "Al", "Al", "vacancy"], "nearest_vacancy_A": 1.9}]}, "layered hexagonal (held flat)": {"r²SCAN+rVV10": {"a_A": 3.073, "c_A": 4.436, "c_over_a": 1.444, "mean_u": 0.5, "least_and_most_buckling_of_a_column_A": [0.0, 0.0], "volume_per_cation_site_A3": 18.14, "by_element": {"Al": {"coordination": 3.4, "bond_A": 1.796, "bader_charge_e": 2.53}, "N": {"coordination": 3.4, "bond_A": 1.799, "bader_charge_e": -2.53}, "O": {"coordination": 2.1, "bond_A": 1.746, "bader_charge_e": -1.75}}, "mean_stress_in_the_plane_GPa": -41.0}, "r²SCAN": {"a_A": 3.077, "c_A": 4.453}, "PBEsol": {"a_A": 3.083, "c_A": 4.44}, "LDA": {"a_A": 3.058, "c_A": 4.384}, "gap_eV": {"r²SCAN+rVV10": 4.34, "r²SCAN": 4.33, "PBEsol": 3.6, "LDA": 3.92, "HSE06": 5.05}, "last_filled_and_first_empty_levels'_shifts_from_the_wurtzite_phase_eV": {"HSE06": [0.54, 0.82]}}}, "r²SCAN+rVV10_structure_of_the_wurtzite_phase": {"cell_A": [[9.218, 0.0, 0.0], [0.0, 10.645, 0.0], [0.0, 0.0, 9.979]], "fractional_positions": {"Al": "0.0000 0.0002 0.9996; 0.1668 0.2497 0.0000; 0.0000 0.1664 0.2499; 0.1664 0.4167 0.2497; 0.0000 0.0000 0.5012; 0.1663 0.2503 0.5006; 0.0000 0.1669 0.7505; 0.1661 0.4171 0.7507; 0.0000 0.5008 0.0000; 0.1682 0.7509 0.9992; 0.0000 0.6672 0.2493; 0.1664 0.9169 0.2505; 0.0000 0.5002 0.4999; 0.1667 0.7501 0.4994; 0.0000 0.6687 0.7499; 0.1674 0.9176 0.7509; 0.3373 0.9980 0.0009; 0.5000 0.2480 0.9995; 0.3329 0.1669 0.2507; 0.5000 0.4165 0.2496; 0.3326 0.0004 0.4986; 0.5000 0.2499 0.4995; 0.3325 0.1660 0.7506; 0.5000 0.4146 0.7501; 0.3339 0.4999 0.9997; 0.5000 0.7539 0.0006; 0.3333 0.6661 0.2505; 0.5000 0.9166 0.2466; 0.3332 0.4995 0.5005; 0.5000 0.7491 0.4986; 0.3343 0.6659 0.7504; 0.6627 0.9980 0.0009; 0.8332 0.2497 0.0000; 0.6671 0.1669 0.2507; 0.8335 0.4167 0.2497; 0.6674 0.0004 0.4987; 0.8337 0.2503 0.5006; 0.6675 0.1660 0.7506; 0.8339 0.4171 0.7507; 0.6661 0.4999 0.9997; 0.8318 0.7509 0.9992; 0.6667 0.6661 0.2505; 0.8336 0.9169 0.2505; 0.6669 0.4995 0.5005; 0.8333 0.7501 0.4994; 0.6657 0.6659 0.7504; 0.8326 0.9176 0.7509", "N": "0.0000 0.9997 0.1895; 0.1665 0.2502 0.1898; 0.0000 0.1664 0.4400; 0.1665 0.4167 0.4396; 0.0000 0.9995 0.6908; 0.1664 0.2507 0.6902; 0.0000 0.1670 0.9398; 0.1665 0.4169 0.9401; 0.0000 0.5005 0.1897; 0.1671 0.7501 0.1893; 0.0000 0.6670 0.4398; 0.1664 0.9164 0.4406; 0.0000 0.5019 0.6897; 0.1701 0.7519 0.6893; 0.0000 0.6680 0.9392; 0.1676 0.9178 0.9386; 0.3313 0.0011 0.1934; 0.5000 0.2496 0.1895; 0.3333 0.1671 0.4407; 0.5000 0.4166 0.4399; 0.5000 0.2458 0.6892; 0.3325 0.1654 0.9384; 0.5000 0.4151 0.9395; 0.3332 0.4997 0.1895; 0.5000 0.7477 0.1933; 0.3329 0.6664 0.4407; 0.5000 0.9166 0.4443; 0.3333 0.4988 0.6901; 0.3348 0.6665 0.9383; 0.5000 0.9166 0.9553; 0.6687 0.0011 0.1934; 0.8335 0.2502 0.1898; 0.6667 0.1671 0.4407; 0.8335 0.4167 0.4396; 0.8336 0.2507 0.6902; 0.6675 0.1654 0.9384; 0.8335 0.4169 0.9401; 0.6668 0.4997 0.1895; 0.8329 0.7501 0.1893; 0.6671 0.6664 0.4406; 0.8336 0.9164 0.4406; 0.6667 0.4988 0.6901; 0.8299 0.7519 0.6893; 0.6652 0.6665 0.9383; 0.8325 0.9178 0.9386", "O": "0.3123 0.0106 0.6800; 0.5000 0.7284 0.6799; 0.6877 0.0106 0.6800"}}, "run_times": ["one phase's search with PET-MAD, and its r²SCAN+rVV10 relaxations in our DFT code, 2 runs (95 atoms): 491 to 1,293 s each on 8 vCPUs (AMD EPYC).", "one phase's r²SCAN+rVV10 relaxations in our DFT code as a clamped film, with starts and steps from PET-MAD (95 atoms): 83 s on 8 vCPUs (Intel Xeon).", "one route's r²SCAN+rVV10 relaxations and elastic bands in our DFT code, with starts and steps from PET-MAD (95 atoms): 437 s on 8 vCPUs (AMD EPYC 9755).", "r²SCAN+rVV10 single points in our DFT code, with a search for lower electronic states and Bader charges (95 atoms): 246 s on 8 vCPUs (AMD EPYC 9755).", "the phases, bands and saddle relaxed again in r²SCAN, in our DFT code, with steps from PET-MAD (95 atoms): 408 s on 8 vCPUs (AMD EPYC 9755).", "r²SCAN single points in our DFT code, with a search for lower electronic states (95 atoms): 67 s on 8 vCPUs (AMD EPYC 9755).", "the phases, bands and saddle relaxed again in PBEsol, in our DFT code, with steps from PET-MAD (95 atoms): 273 s on 8 vCPUs (AMD EPYC 9755).", "PBEsol single points in our DFT code, with a search for lower electronic states (95 atoms): 36 s on 8 vCPUs (AMD EPYC 9755).", "the phases, bands and saddle relaxed again in LDA, in our DFT code, with steps from PET-MAD (95 atoms): 232 s on 8 vCPUs (AMD EPYC 9755).", "LDA single points in our DFT code, with a search for lower electronic states (95 atoms): 45 s on 8 vCPUs (AMD EPYC 9755).", "HSE06 single points in our DFT code, with a search for lower electronic states (95 atoms): 20 s on one H100."]}